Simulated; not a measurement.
{"molecule": "Cr(CO)5(CNMe)", "what": "How pentacarbonyl(methyl isocyanide)chromium ionises, takes up an electron and breaks into ions, in the gas", "formula": "C7H3CrNO5", "ligands": {"CO": "carbonyl", "CNMe": "methyl isocyanide"}, "about": "Each species is calculated as one molecule in vacuum, in its lowest form found. Molecules are chosen to fill series, and some have never been made.", "series": ["The ions of M(CO)5(CNMe), in the gas", "The ions of Cr(CO)5L (L neutral), in the gas", "Ions by the loss of CO from M(CO)5(CNMe), in the gas", "Ions by the loss of CO from Cr(CO)5L (L neutral), in the gas", "Ions by the loss of CNMe from M(CO)5(CNMe), in the gas", "Ions by the loss of L from Cr(CO)5L (L neutral), in the gas"], "method": {"program": "PySCF 2.15.1, with density fitting. Our own code converges most of its orbitals, by direct minimisation, moves the atoms, and does some of its sums in a faster order.", "structures": "Relaxed in ωB97X-D3(BJ) and def2-TZVP (def2-SVP on C and H past 12 atoms), with core potentials beyond Kr, and with diffuse s and p functions for an anion. Differences of its forces gave the harmonic vibrations. Hirshfeld's charges and spins rest on spherical, spin-restricted Hartree–Fock atoms in their ground configurations, with fractional fillings.", "search": "A neutral's shapes, conformers and spins were searched with the learned potential OrbMol-v2, and then with DFT. Each ion was relaxed in its likely spins, first in def2-SVP, from the neutral's structure, from forms that the potential proposed and, with up to 8 atoms, from stretched and bent ones. It's the lowest form that any start reached, even if its bonds changed. Other isomers weren't searched for, and may lie lower. For Cr(CO)5(CNMe)⁻, a low form with other bonds that the search had passed over was then tried in ωB97M-V. Whatever its spin, such a further form is given only if, with the shared terms, it's over 0.05 eV below the first in ωB97M-V, and below it in another functional too.", "energies": "Differences of single points on those structures, with all electrons and scalar relativity (X2C), in x2c-TZVPPall with diffuse s, p and d functions (on H, x2c-TZVPall with a diffuse s). Each electronic state is the lowest found in ωB97X-D3(BJ), and the other methods start from it. Open shells are unrestricted, and so is a singlet where that was found to lower it. The main method is ωB97M-V, whose VV10 term is added after convergence, and B2GP-PLYP is a double hybrid. Each species has the spin that is lowest in ωB97M-V, unless all three other functionals put another lower. PBE0, and r²SCAN more so, tend to spread a hole or an extra electron too widely, which makes such ions too stable. An anion counts only if it holds its electron, in ωB97M-V and at its own structure, since the energy of one that doesn't depends on the basis.", "shared_terms": "Every method's value includes the same spin–orbit shift, from two-component X2C with Boettger's screening, in a split-valence basis, with 30% exact and 70% non-collinear Slater exchange, whose spin part is scaled where a transition metal's spin would otherwise change. In tests that scaling itself lowered a state by up to 0.14 eV (2% of an ionisation energy), and which states had it isn't recorded. The shift can also miss much of a degenerate level's lowering, which matters most in small radicals of heavy metals. Adiabatic values and thresholds are for 0 K, with the same unscaled zero-point energies. Vertical ones have none. An affinity is positive where the anion lies below the neutral.", "neutrals_whose_search_was_refined_in_PBE0-D3(BJ)_in_dft": ["Cr(CO)5(CNMe)", "Cr(CO)4(CNMe)", "CO", "Cr(CO)5", "CNMe"]}, "checks_against_measurements": ["On 24 measured vertical ionisation energies of transition metals' compounds (d⁰ and d¹⁰ halides and oxides, metallocenes and two carbonyls), ωB97M-V is off by a mean of 0.22 eV (2.3%), which passes the limit of 5% that was set beforehand, as do its trends. Its mean signed error is -0.7%, and its largest is 0.64 eV. Its differences between related molecules are 32% off, and 27 of the 30 that are clearly not zero have the right sign. The other methods' mean errors are PBE0-D3(BJ) 3.5% on 24, r²SCAN-D4 4.2% on 24, B2GP-PLYP-D3(BJ) 4.2% on 24, CCSD(T) 1.6% on 16.", "On 23 measured adiabatic ionisation energies of transition metals' compounds (small oxides, carbonyls, Cp compounds and three monofluorides), ωB97M-V is off by a mean of 0.22 eV (2.9%), which passes the limit of 5% that was set beforehand, as do its trends. It had no case like this one, so this counts as unchecked.", "On 36 measured adiabatic electron affinities of transition metals' compounds (mostly oxides and carbonyls, with only two halides), ωB97M-V is off by a mean of 0.20 eV (9.8%), which passes the limit of 12% that was set beforehand, as do its trends. It had no case like this one, so this counts as unchecked.", "On 14 measured vertical detachment energies (two thirds of them of metal halides' closed-shell anions), ωB97M-V is off by a mean of 0.13 eV (2.7%), but that is too few to judge. It gave no value for 1 more. Its mean signed error is -2.0%, and its largest is 0.22 eV. Its differences between related molecules are 17% off, and 5 of the 5 that are clearly not zero have the right sign. The other methods' mean errors are PBE0-D3(BJ) 11.1% on 14, r²SCAN-D4 15.0% on 14, B2GP-PLYP-D3(BJ) 5.4% on 14, CCSD(T) 1.2% on 14.", "On 16 measured thresholds of dissociative ionisation (of halomethanes, three hydrides and three carbonyls), ωB97M-V is off by a mean of 0.25 eV (2.1%), which passes the limit of 3% that was set beforehand, as do its trends. Its mean signed error is -2.1%, and its largest is 0.86 eV. Its differences between related molecules are 8% off, and 20 of the 21 that are clearly not zero have the right sign. The other methods' mean errors are PBE0-D3(BJ) 0.8% on 16, r²SCAN-D4 2.1% on 16, B2GP-PLYP-D3(BJ) 4.0% on 16, CCSD(T) 1.0% on 14.", "Vertical affinities and the other thresholds have no check of their own."], "check_of_the_search": "120 of these molecules, of up to 25 atoms, were drawn at random and calculated again from other starts, with twice the search. Of 63 main-group ones, 59 kept their ionisation energies and adiabatic affinity within 0.05 eV (about 0.5% of an ionisation energy), and in 1 a value changed by over 0.2 eV or only one search found the ion. Of 57 with a transition metal, 54 kept their ionisation energies and adiabatic affinity within 0.05 eV (about 0.5% of an ionisation energy), and in none a value changed by over 0.2 eV or only one search found the ion.", "check_in_a_second_code": "Psi4 1.11 repeated ωB97M-V's single points for 56 small molecules drawn at random, from its own first guess and with no search for the electronic state. Of 99 adiabatic ionisation energies and affinities, 88 agree within 0.02 eV (about 0.2% of an ionisation energy, or 1% of an affinity), and 9 differ by over 0.1 eV. In 8 of those Psi4's total energies are the higher, as they would be if it stopped in a higher state. The median difference is 0.3 meV. ", "doubts": ["Some of these results are doubtful; see the notes after them."], "ionisation": {"vertical_ionisation_energy": {"eV": {"ωB97M-V": 7.37, "PBE0-D3(BJ)": 7.66, "r²SCAN-D4": 7.86, "B2GP-PLYP-D3(BJ)": 8.49}, "agreement": "They agree on its sign, and span 1.12 eV (15% of ωB97M-V's).", "of_which_eV": {"spin–orbit": 0.0}}, "adiabatic_ionisation_energy": {"eV": {"ωB97M-V": 6.92, "PBE0-D3(BJ)": 7.41, "r²SCAN-D4": 7.72, "B2GP-PLYP-D3(BJ)": 8.43}, "agreement": "They agree on its sign, and span 1.51 eV (22% of ωB97M-V's).", "of_which_eV": {"zero-point": -0.05, "spin–orbit": 0.0}}, "the_ion's_relaxation_from_the_neutral's_structure_in_ωB97M-V_eV": -0.41, "the_orbital_that_is_emptied_in_ωB97M-V": {"percent_on": {"Cr 3d": 68, "O 2p": 15, "C 2p": 11, "N 2p": 4}, "rms_radius_Å": 1.8, "without_that_electron_it_is_a": "doublet"}}, "attachment": {"adiabatic_electron_affinity": {"the_ion_is": "loosely held pieces", "eV": {"ωB97M-V": 0.44, "PBE0-D3(BJ)": 0.55, "r²SCAN-D4": 0.72, "B2GP-PLYP-D3(BJ)": -0.14}, "agreement": "They disagree on its sign, and span 0.86 eV (195% of ωB97M-V's).", "of_which_eV": {"zero-point": 0.1, "spin–orbit": 0.0}}, "anion's_vertical_detachment_energy": {"the_ion_is": "loosely held pieces", "eV": {"ωB97M-V": 2.62, "PBE0-D3(BJ)": 2.88, "r²SCAN-D4": 3.0, "B2GP-PLYP-D3(BJ)": 2.42}, "agreement": "They agree on its sign, and span 0.58 eV (22% of ωB97M-V's).", "of_which_eV": {"spin–orbit": 0.0}}, "the_extra_electron's_orbital_in_the_relaxed_anion_in_ωB97M-V": {"percent_on": {"C 2p": 40, "Cr 3d": 30, "O 2p": 19, "beyond the free atoms' filled and partly filled shells": 6}, "rms_radius_Å": 2.0, "without_that_electron_it_is_a": "singlet"}, "notes": ["At the neutral's structure, Cr(CO)5(CNMe)⁻ isn't bound in these calculations, so no vertical affinity is given.", "Cr(CO)5(CNMe)⁻ has 1 stretched or broken Cr–C bond (6.28 Å). Without the long bond, its pieces are C5CrO5 (Hirshfeld charge -0.95) and C2H3N (Hirshfeld charge -0.05).", "A spectrum is unlikely to show the adiabatic value, since that form is so unlike the neutral, and a barrier may lie between them.", "In the search's def2-SVP, the lowest form with the neutral's bonds is a doublet 0.2 eV higher, which may not be a minimum.", "With its dipole of 6.0 D in ωB97M-V, the neutral may hold an electron very weakly at its own structure, farther out than these bases reach."]}, "breaking": {"a_threshold_is": "The least energy that an electron has to bring, for two parts at rest in their lowest forms. An ion can appear later than that, since no barrier or rate of breaking is calculated, and attachment happens only at the molecule's resonances, which aren't calculated either. A negative threshold means that the step gives out energy. To break a bond into neutrals or an ion pair, an electron usually has to excite the molecule first, which can take several eV more than the energy given. Only the breaks that are listed were calculated, and another, such as one within a ligand or the loss of H2 or HX, may need less.", "breaks": [{"parts": [{"species": "Cr(CO)4(CNMe)", "name": "tetracarbonyl(methyl isocyanide)chromium", "spins": {"Cr(CO)4(CNMe)": "singlet", "Cr(CO)4(CNMe)⁺": "quartet", "Cr(CO)4(CNMe)⁻": "doublet"}, "in_ωB97M-V_eV": {"adiabatic ionisation energy": 6.51, "adiabatic electron affinity": 1.35}}, {"species": "CO", "name": "carbon monoxide", "spins": {"CO": "singlet", "CO⁺": "doublet"}, "in_ωB97M-V_eV": {"adiabatic ionisation energy": 14.21}, "notes": ["No form of CO⁻ was found that holds its electron and lies less than 1 eV above CO, in ωB97X-D3(BJ) and without zero-point energy."]}], "thresholds": [{"bond dissociation energy at 0 K": "Cr(CO)5(CNMe) → Cr(CO)4(CNMe) + CO", "eV": {"ωB97M-V": 1.62, "PBE0-D3(BJ)": 1.86, "r²SCAN-D4": 1.9, "B2GP-PLYP-D3(BJ)": 2.0}, "agreement": "They agree on its sign, and span 0.38 eV (23% of ωB97M-V's).", "of_which_eV": {"zero-point": -0.11, "spin–orbit": 0.0}}, {"dissociative ionisation": "e⁻ + Cr(CO)5(CNMe) → Cr(CO)4(CNMe)⁺ + CO + 2 e⁻", "eV": {"ωB97M-V": 8.13, "PBE0-D3(BJ)": 8.89, "r²SCAN-D4": 9.49, "B2GP-PLYP-D3(BJ)": 10.43}, "agreement": "They agree on its sign, and span 2.30 eV (28% of ωB97M-V's).", "of_which_eV": {"zero-point": -0.19, "spin–orbit": 0.0}, "dissociation_energy_of_Cr(CO)5(CNMe)⁺_into_these_in_ωB97M-V_eV": 1.22}, {"dissociative ionisation": "e⁻ + Cr(CO)5(CNMe) → Cr(CO)4(CNMe) + CO⁺ + 2 e⁻", "eV": {"ωB97M-V": 15.83, "PBE0-D3(BJ)": 15.84, "r²SCAN-D4": 15.74, "B2GP-PLYP-D3(BJ)": 16.03}, "agreement": "They agree on its sign, and span 0.29 eV (2% of ωB97M-V's).", "of_which_eV": {"zero-point": -0.11, "spin–orbit": 0.0}, "dissociation_energy_of_Cr(CO)5(CNMe)⁺_into_these_in_ωB97M-V_eV": 8.92}, {"dissociative attachment": "e⁻ + Cr(CO)5(CNMe) → Cr(CO)4(CNMe)⁻ + CO", "eV": {"ωB97M-V": 0.27, "PBE0-D3(BJ)": 0.18, "r²SCAN-D4": -0.01, "B2GP-PLYP-D3(BJ)": 1.02}, "agreement": "They leave its sign open, as one is within 0.05 eV of zero, and span 1.03 eV (381% of ωB97M-V's).", "of_which_eV": {"zero-point": -0.15, "spin–orbit": 0.0}, "dissociation_energy_of_Cr(CO)5(CNMe)⁻_into_these_in_ωB97M-V_eV": 0.71}, {"ion pair": "e⁻ + Cr(CO)5(CNMe) → Cr(CO)4(CNMe)⁻ + CO⁺ + e⁻", "eV": {"ωB97M-V": 14.49, "PBE0-D3(BJ)": 14.16, "r²SCAN-D4": 13.82, "B2GP-PLYP-D3(BJ)": 15.05}, "agreement": "They agree on its sign, and span 1.23 eV (8% of ωB97M-V's).", "of_which_eV": {"zero-point": -0.15, "spin–orbit": 0.0}}]}, {"parts": [{"species": "Cr(CO)5", "name": "pentacarbonylchromium", "spins": {"Cr(CO)5": "singlet", "Cr(CO)5⁺": "doublet", "Cr(CO)5⁻": "doublet"}, "in_ωB97M-V_eV": {"adiabatic ionisation energy": 7.45, "adiabatic electron affinity": 1.89}}, {"species": "CNMe", "name": "methyl isocyanide", "spins": {"CNMe": "singlet", "CNMe⁺": "doublet", "CNMe⁻": "doublet"}, "in_ωB97M-V_eV": {"adiabatic ionisation energy": 11.43, "adiabatic electron affinity, to CNMe⁻ (as loosely held pieces)": -0.23}, "notes": ["CNMe⁻ has 1 stretched or broken N–C bond (3.40 Å). Without the long bond, its pieces are CN (Hirshfeld charge -0.92) and CH3 (Hirshfeld charge -0.08).", "In the search's def2-SVP, the lowest form with the neutral's bonds is a doublet 0.9 eV higher, which may not be a minimum."]}], "thresholds": [{"bond dissociation energy at 0 K": "Cr(CO)5(CNMe) → Cr(CO)5 + CNMe", "eV": {"ωB97M-V": 1.8, "PBE0-D3(BJ)": 2.04, "r²SCAN-D4": 2.07, "B2GP-PLYP-D3(BJ)": 2.29}, "agreement": "They agree on its sign, and span 0.49 eV (27% of ωB97M-V's).", "of_which_eV": {"zero-point": -0.09, "spin–orbit": 0.0}}, {"dissociative ionisation": "e⁻ + Cr(CO)5(CNMe) → Cr(CO)5⁺ + CNMe + 2 e⁻", "eV": {"ωB97M-V": 9.25, "PBE0-D3(BJ)": 10.02, "r²SCAN-D4": 10.44, "B2GP-PLYP-D3(BJ)": 11.15}, "agreement": "They agree on its sign, and span 1.90 eV (21% of ωB97M-V's).", "of_which_eV": {"zero-point": -0.15, "spin–orbit": 0.0}, "dissociation_energy_of_Cr(CO)5(CNMe)⁺_into_these_in_ωB97M-V_eV": 2.34}, {"dissociative ionisation": "e⁻ + Cr(CO)5(CNMe) → Cr(CO)5 + CNMe⁺ + 2 e⁻", "eV": {"ωB97M-V": 13.24, "PBE0-D3(BJ)": 13.22, "r²SCAN-D4": 13.14, "B2GP-PLYP-D3(BJ)": 13.55}, "agreement": "They agree on its sign, and span 0.41 eV (3% of ωB97M-V's).", "of_which_eV": {"zero-point": -0.09, "spin–orbit": 0.0}, "dissociation_energy_of_Cr(CO)5(CNMe)⁺_into_these_in_ωB97M-V_eV": 6.32}, {"dissociative attachment": "e⁻ + Cr(CO)5(CNMe) → Cr(CO)5⁻ + CNMe", "eV": {"ωB97M-V": -0.08, "PBE0-D3(BJ)": -0.17, "r²SCAN-D4": -0.35, "B2GP-PLYP-D3(BJ)": 0.49}, "agreement": "They disagree on its sign, and span 0.84 eV (1050% of ωB97M-V's).", "of_which_eV": {"zero-point": -0.11, "spin–orbit": 0.0}, "dissociation_energy_of_Cr(CO)5(CNMe)⁻_into_these_in_ωB97M-V_eV": 0.35}, {"dissociative attachment": "e⁻ + Cr(CO)5(CNMe) → Cr(CO)5 + CNMe⁻ (as loosely held pieces)", "eV": {"ωB97M-V": 2.03, "PBE0-D3(BJ)": 2.36, "r²SCAN-D4": 2.17, "B2GP-PLYP-D3(BJ)": 2.46}, "agreement": "They agree on its sign, and span 0.43 eV (21% of ωB97M-V's).", "of_which_eV": {"zero-point": -0.35, "spin–orbit": 0.0}, "dissociation_energy_of_Cr(CO)5(CNMe)⁻_into_these_in_ωB97M-V_eV": 2.47}, {"ion pair": "e⁻ + Cr(CO)5(CNMe) → Cr(CO)5⁺ + CNMe⁻ (as loosely held pieces) + e⁻", "eV": {"ωB97M-V": 9.49, "PBE0-D3(BJ)": 10.33, "r²SCAN-D4": 10.54, "B2GP-PLYP-D3(BJ)": 11.32}, "agreement": "They agree on its sign, and span 1.83 eV (19% of ωB97M-V's).", "of_which_eV": {"zero-point": -0.4, "spin–orbit": 0.0}}]}], "notes": ["In ωB97M-V the lowest dissociative ionisation here is e⁻ + Cr(CO)5(CNMe) → Cr(CO)4(CNMe)⁺ + CO + 2 e⁻, at 8.13 eV. It's the lowest in the other methods too.", "In ωB97M-V the lowest dissociative attachment here is e⁻ + Cr(CO)5(CNMe) → Cr(CO)5⁻ + CNMe, at -0.08 eV. It's the lowest in the other methods too."]}, "structures": [{"species": "Cr(CO)5(CNMe)", "spin": "singlet", "in_ωB97X-D3(BJ)": {"parts": [{"part": "Cr", "count": 1, "Hirshfeld_charge_e": 0.19}, {"part": "CO", "count": 4, "distances_Å": {"Cr–C": 1.902}, "Hirshfeld_charge_e": -0.06}, {"part": "CO", "count": 1, "distances_Å": {"Cr–C": 1.886}, "Hirshfeld_charge_e": -0.08}, {"part": "CNMe", "count": 1, "distances_Å": {"Cr–C": 1.978}, "Hirshfeld_charge_e": 0.14}], "angles_degrees": {"C–Cr–C": [89, 90, 91, 179, 180]}, "zero_point_energy_eV": 2.489, "atoms_Å": "Cr 0.000 0.000 0.000; C -1.729 -0.212 0.765; O -2.769 -0.341 1.223; C -0.766 0.607 -1.613; O -1.229 0.977 -2.593; C -0.058 -1.796 -0.624; O -0.092 -2.876 -0.998; C 1.743 0.200 -0.735; O 2.790 0.322 -1.177; C 0.072 1.784 0.656; O 0.116 2.856 1.052; C 0.806 -0.634 1.692; N 1.278 -1.008 2.686; C 1.857 -1.463 3.900; H 2.902 -1.128 3.961; H 1.296 -1.057 4.753; H 1.827 -2.562 3.936"}}, {"species": "Cr(CO)5(CNMe)⁺", "spin": "doublet", "⟨S²⟩_in_ωB97M-V": 0.76, "spins_relaxed": ["doublet", "quartet"], "starts_relaxed": {"by the learned potential": 52, "by DFT": 3}, "in_ωB97X-D3(BJ)": {"parts": [{"part": "Cr", "count": 1, "Hirshfeld_charge_e": 0.28, "Hirshfeld_spin": 0.86}, {"part": "CO", "count": 4, "distances_Å": {"Cr–C": 1.972}, "Hirshfeld_charge_e": 0.08, "Hirshfeld_spin": 0.01}, {"part": "CO", "count": 1, "distances_Å": {"Cr–C": 1.999}, "Hirshfeld_charge_e": 0.11, "Hirshfeld_spin": 0.05}, {"part": "CNMe", "count": 1, "distances_Å": {"Cr–C": 2.05}, "Hirshfeld_charge_e": 0.29, "Hirshfeld_spin": 0.04}], "angles_degrees": {"C–Cr–C": [85, 89, 91, 95, 178, 180]}, "zero_point_energy_eV": 2.439, "atoms_Å": "Cr 0.000 0.000 0.000; C -1.771 -0.171 0.849; O -2.779 -0.256 1.352; C -0.837 0.629 -1.702; O -1.306 0.987 -2.663; C 0.040 -1.855 -0.666; O 0.084 -2.920 -1.042; C 1.796 0.150 -0.800; O 2.829 0.213 -1.252; C -0.017 1.837 0.717; O -0.038 2.882 1.146; C 0.866 -0.641 1.744; N 1.351 -1.005 2.723; C 1.955 -1.457 3.939; H 3.020 -1.185 3.927; H 1.453 -0.977 4.789; H 1.848 -2.548 4.003"}}, {"species": "Cr(CO)5(CNMe)⁻", "spin": "doublet", "⟨S²⟩_in_ωB97M-V": 0.76, "starts_relaxed": {"by the learned potential": 28, "by DFT": 4}, "in_ωB97X-D3(BJ)": {"parts": [{"part": "Cr", "count": 1, "Hirshfeld_charge_e": 0.14, "Hirshfeld_spin": 0.31}, {"part": "CO", "count": 2, "distances_Å": {"Cr–C": 1.871}, "Hirshfeld_charge_e": -0.22, "Hirshfeld_spin": 0.16}, {"part": "CO", "count": 1, "distances_Å": {"Cr–C": 1.817}, "Hirshfeld_charge_e": -0.25, "Hirshfeld_spin": -0.01}, {"part": "CO", "count": 2, "distances_Å": {"Cr–C": 1.881}, "Hirshfeld_charge_e": -0.2, "Hirshfeld_spin": 0.17}, {"part": "CNMe", "count": 1, "distances_Å": {"Cr–C": 6.28}, "Hirshfeld_charge_e": -0.05, "Hirshfeld_spin": 0.05}], "angles_degrees": {"C–Cr–C": [72, 89, 90, 96, 97, 162, 168]}, "zero_point_energy_eV": 2.391, "atoms_Å": "Cr 0.000 0.000 0.000; C -1.425 -0.659 1.017; O -2.305 -1.078 1.649; C -0.880 -0.024 -1.590; O -1.443 -0.040 -2.608; C 0.673 -1.740 -0.135; O 1.083 -2.824 -0.211; C 1.624 0.660 -0.681; O 2.618 1.063 -1.119; C -0.497 1.753 0.468; O -0.814 2.833 0.740; C 2.200 -1.680 5.637; N 1.695 -1.582 4.595; C 1.074 -1.461 3.313; H 1.443 -2.250 2.645; H -0.014 -1.553 3.417; H 1.303 -0.485 2.864"}}], "notes_on_the_results": {"doubts": ["ωB97M-V lies 0.85 eV outside the other functionals' range for e⁻ + Cr(CO)5(CNMe) → Cr(CO)5⁺ + CNMe⁻ (as loosely held pieces) + e⁻ (and over 0.3 eV for the adiabatic ionisation energy and 2 more thresholds), so the main value is unsure. In smaller compounds of transition metals where it did so, CCSD(T) usually lay towards the others.", "The double hybrid lies 0.94 eV outside the other functionals' range for e⁻ + Cr(CO)5(CNMe) → Cr(CO)4(CNMe)⁺ + CO + 2 e⁻ (and over 0.6 eV for the vertical ionisation energy, the adiabatic ionisation energy and 3 more thresholds). Either side may be wrong, as where one determinant describes a species badly.", "In the reference determinant of B2GP-PLYP-D3(BJ), Cr(CO)5(CNMe)⁻ is a mixture of spins (⟨S²⟩ is 1.07, against 0.75 for a pure doublet), which makes B2GP-PLYP-D3(BJ) less sure.", "The methods disagree on the spin of Cr(CO)4(CNMe)⁺: the doublet is lower in r²SCAN-D4 and B2GP-PLYP-D3(BJ), by up to 0.39 eV. The relaxed Cr(CO)4(CNMe)⁺ is taken as the quartet in every method.", "In the reference determinant of B2GP-PLYP-D3(BJ), Cr(CO)4(CNMe)⁺ is a mixture of spins (⟨S²⟩ is 4.06, against 3.75 for a pure quartet), which makes B2GP-PLYP-D3(BJ) less sure.", "In the reference determinant of B2GP-PLYP-D3(BJ), Cr(CO)4(CNMe)⁻ is a mixture of spins (⟨S²⟩ is 1.19, against 0.75 for a pure doublet), which makes B2GP-PLYP-D3(BJ) less sure.", "The methods disagree on the spin of Cr(CO)5⁺: the quartet is lower in ωB97M-V, by up to 0.03 eV. The relaxed Cr(CO)5⁺ is taken as the doublet in every method.", "In the reference determinant of B2GP-PLYP-D3(BJ), Cr(CO)5⁻ is a mixture of spins (⟨S²⟩ is 1.06, against 0.75 for a pure doublet), which makes B2GP-PLYP-D3(BJ) less sure."]}, "run_times": ["ωB97X-D3(BJ) relaxations of a neutral species, with its vibrations, and its single points in four functionals and with spin–orbit coupling, and its ions at that structure, its Hartree–Fock orbitals and its dipole in small fields, in PySCF, 2 runs (15 to 17 atoms): 1,180 to 1,297 s each on 16 vCPUs (AMD EPYC).", "search over the ions' shapes, conformers and spins, with the learned potential OrbMol-v2, 4 runs (6 to 17 atoms): 18 to 154 s each on 4 vCPUs (AMD EPYC, Intel Xeon).", "ωB97X-D3(BJ) relaxations of a cation, with its vibrations, and its single points in four functionals and with spin–orbit coupling, in PySCF, 2 runs (15 to 17 atoms): 1,860 to 2,333 s each on 16 vCPUs (Intel Xeon).", "ωB97X-D3(BJ) relaxations of an anion, with its vibrations, and its single points in four functionals and with spin–orbit coupling, in PySCF, 2 runs (15 to 17 atoms): 2,717 to 6,279 s each on 16 vCPUs (AMD EPYC).", "ωB97X-D3(BJ) relaxations of an anion, with a single point in ωB97M-V, in PySCF (17 atoms): 308 s on 8 vCPUs (AMD EPYC).", "ωB97X-D3(BJ) relaxations of a neutral species, with its vibrations, and its single points in four functionals and with spin–orbit coupling, and its ions at that structure, its Hartree–Fock orbitals and its dipole in small fields, in PySCF, 2 runs (2 to 6 atoms): 21 to 98 s each on 4 vCPUs (AMD EPYC).", "ωB97X-D3(BJ) relaxations of a cation, with its vibrations, and its single points in four functionals and with spin–orbit coupling, in PySCF, 2 runs (2 to 6 atoms): 26 to 166 s each on 4 vCPUs (AMD EPYC).", "ωB97X-D3(BJ) relaxations of an anion, in PySCF (2 atoms): 14 s on 4 vCPUs (AMD EPYC).", "ωB97X-D3(BJ) relaxations of a neutral species, with its vibrations, and its single points in four functionals and with spin–orbit coupling, and its ions at that structure, its Hartree–Fock orbitals and its dipole in small fields, in PySCF (11 atoms): 2,384 s on 8 vCPUs (AMD EPYC).", "ωB97X-D3(BJ) relaxations of a cation, with its vibrations, and its single points in four functionals and with spin–orbit coupling, in PySCF (11 atoms): 3,759 s on 8 vCPUs (Intel Xeon).", "ωB97X-D3(BJ) relaxations of an anion, with its vibrations, and its single points in four functionals and with spin–orbit coupling, in PySCF (11 atoms): 4,161 s on 8 vCPUs (AMD EPYC).", "ωB97X-D3(BJ) relaxations of an anion, with its vibrations, and its single points in four functionals and with spin–orbit coupling, in PySCF (6 atoms): 338 s on 4 vCPUs (AMD EPYC)."]}